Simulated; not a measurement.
{"series": "Binding of NH₂OH, to give Bi(III) with n × hydroxylamine, at a net charge of +3", "what_changes": "the number of ligands, n", "about": "These values are gathered from the members' own records, and the series may have further members that aren't given here. A pair of members is compared in the methods that have both. The methods disagree on it if two put it in opposite orders, each by more than any stated margin, and it's otherwise too close to tell if one is within that margin. Signs are counted likewise. A percentage is null where the mean size is within the margin. Agreement between methods doesn't show that they're right.", "quantities": [{"quantity": "log₁₀ K of binding, with 12 outer waters", "methods_and_checks": ["Single points in def2-TZVPD and SMD water, with any CCSD(T) in a local approximation (DLPNO) and near its basis limit, on B3LYP-D4's structures and vibrations of the lowest forms that a learned potential proposed, at 25 °C. Any CCSD(T) has ωB97M-V's outer waters. All methods share their arrangements, which scatter by about 6 kJ/mol a solute, so small differences between members may be chance. Against 553 binding constants that were measured, or follow from measured constants, ωB97M-V's values with 12 outer waters were 2.5 powers of ten off on average (50% of their mean size), with a mean error of +1.8. The other methods' average misses were: PBE0-D3(BJ) 3.3, r²SCAN-D4 2.9, CCSD(T) 2.5 (on 131). Between like-charged cases that differ only in the ion or the ligand, the 2741 changes were off by 67% of their measured mean size, and 92% of the 1754 of a power of ten or more had the right sign. Within one oxidation state, the 2708 changes were off by 67% of their measured mean size, and 92% of the 1736 of a power of ten or more had the right sign. The check of ωB97M-V, whose marks were 2 powers of ten, 50% and 85%, was missed."], "members": [{"member": "n = 1", "note": "[Bi(H₂O)₈]³⁺ + NH₂OH ⇌ [Bi(NH₂OH)(H₂O)₇]³⁺ + H₂O.", "ωB97M-V": 5.4, "PBE0-D3(BJ)": 4.5, "r²SCAN-D4": 4.8, "CCSD(T)": 6.2}, {"member": "n = 2", "note": "[Bi(NH₂OH)(H₂O)₇]³⁺ + NH₂OH ⇌ [Bi(NH₂OH)₂(H₂O)₆]³⁺ + H₂O.", "ωB97M-V": 3.1, "PBE0-D3(BJ)": 3.3, "r²SCAN-D4": 2.6, "CCSD(T)": 3.3}], "agreement": {"margin": 0.5, "all methods": {"on_each_member's_sign": {"agree": 2, "disagree": 0}, "on_each_pair's_order": {"agree": 1, "disagree": 0}}, "PBE0-D3(BJ) against ωB97M-V": {"on_each_member's_sign": {"agree": 2, "disagree": 0}, "on_each_pair's_order": {"agree": 1, "disagree": 0}, "mean_difference": -0.35, "mean_absolute_difference_as_percent_of_the_mean_size": 12.9, "mean_absolute_difference_in_changes_between_members_as_percent_of_their_mean_size": 47.8}, "r²SCAN-D4 against ωB97M-V": {"on_each_member's_sign": {"agree": 2, "disagree": 0}, "on_each_pair's_order": {"agree": 1, "disagree": 0}, "mean_difference": -0.55, "mean_absolute_difference_as_percent_of_the_mean_size": 12.9, "mean_absolute_difference_in_changes_between_members_as_percent_of_their_mean_size": 4.3}, "CCSD(T) against ωB97M-V": {"on_each_member's_sign": {"agree": 2, "disagree": 0}, "on_each_pair's_order": {"agree": 1, "disagree": 0}, "mean_difference": 0.5, "mean_absolute_difference_as_percent_of_the_mean_size": 11.8, "mean_absolute_difference_in_changes_between_members_as_percent_of_their_mean_size": 26.1}}}, {"quantity": "log₁₀ K of binding, with no outer waters", "methods_and_checks": ["Single points in def2-TZVPD and SMD water, with any CCSD(T) in a local approximation (DLPNO) and near its basis limit, on B3LYP-D4's structures and vibrations of the lowest forms that a learned potential proposed, at 25 °C. Each species' form was chosen by ωB97M-V, allowing for outer waters, and so needn't be its lowest without them, or in another method. Against 553 binding constants that were measured, or follow from measured constants, ωB97M-V's values with no outer waters were 9.3 powers of ten off on average (185% of their mean size), with a mean error of +9.3. The other methods' average misses were: PBE0-D3(BJ) 10.0, r²SCAN-D4 10.1, LC-ωPBE-D3(BJ) 10.4, CCSD(T) 9.1 (on 188). Between like-charged cases that differ only in the ion or the ligand, the 2741 changes were off by 121% of their measured mean size, and 93% of the 1754 of a power of ten or more had the right sign. Within one oxidation state, the 2708 changes were off by 120% of their measured mean size, and 93% of the 1736 of a power of ten or more had the right sign. The check of ωB97M-V, whose marks were 2 powers of ten, 50% and 85%, was missed."], "members": [{"member": "n = 1", "note": "[Bi(H₂O)₈]³⁺ + NH₂OH ⇌ [Bi(NH₂OH)(H₂O)₇]³⁺ + H₂O.", "ωB97M-V": 3.2, "PBE0-D3(BJ)": 4.0, "r²SCAN-D4": 4.1, "LC-ωPBE-D3(BJ)": 3.8, "CCSD(T)": 4.0}, {"member": "n = 2", "note": "[Bi(NH₂OH)(H₂O)₇]³⁺ + NH₂OH ⇌ [Bi(NH₂OH)₂(H₂O)₆]³⁺ + H₂O.", "ωB97M-V": 2.8, "PBE0-D3(BJ)": 3.5, "r²SCAN-D4": 3.6, "LC-ωPBE-D3(BJ)": 3.4, "CCSD(T)": 3.0}], "agreement": {"margin": 0.5, "all methods": {"on_each_member's_sign": {"agree": 2, "disagree": 0}, "on_each_pair's_order": {"agree": 0, "disagree": 0, "too_close_to_tell": 1}}, "PBE0-D3(BJ) against ωB97M-V": {"on_each_member's_sign": {"agree": 2, "disagree": 0}, "on_each_pair's_order": {"agree": 0, "disagree": 0, "too_close_to_tell": 1}, "mean_difference": 0.75, "mean_absolute_difference_as_percent_of_the_mean_size": 25.0, "mean_absolute_difference_in_changes_between_members_as_percent_of_their_mean_size": null}, "r²SCAN-D4 against ωB97M-V": {"on_each_member's_sign": {"agree": 2, "disagree": 0}, "on_each_pair's_order": {"agree": 0, "disagree": 0, "too_close_to_tell": 1}, "mean_difference": 0.85, "mean_absolute_difference_as_percent_of_the_mean_size": 28.3, "mean_absolute_difference_in_changes_between_members_as_percent_of_their_mean_size": null}, "LC-ωPBE-D3(BJ) against ωB97M-V": {"on_each_member's_sign": {"agree": 2, "disagree": 0}, "on_each_pair's_order": {"agree": 0, "disagree": 0, "too_close_to_tell": 1}, "mean_difference": 0.6, "mean_absolute_difference_as_percent_of_the_mean_size": 20.0, "mean_absolute_difference_in_changes_between_members_as_percent_of_their_mean_size": null}, "CCSD(T) against ωB97M-V": {"on_each_member's_sign": {"agree": 2, "disagree": 0}, "on_each_pair's_order": {"agree": 0, "disagree": 0, "too_close_to_tell": 1}, "mean_difference": 0.5, "mean_absolute_difference_as_percent_of_the_mean_size": 16.7, "mean_absolute_difference_in_changes_between_members_as_percent_of_their_mean_size": null}}}, {"quantity": "the product's shortest bond from the centre to that ligand, in Å", "methods_and_checks": ["B3LYP-D4 in C-PCM water, with no outer waters. Each species' form was chosen by ωB97M-V, allowing for outer waters, and so needn't be its lowest without them, or in another method."], "members": [{"member": "n = 1", "note": "In [Bi(NH₂OH)(H₂O)₇]³⁺.", "B3LYP-D4": 2.306}, {"member": "n = 2", "note": "In [Bi(NH₂OH)₂(H₂O)₆]³⁺.", "B3LYP-D4": 2.272}]}]}